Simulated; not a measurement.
{"formula": "Ti6FeRu", "space_group": "I4/mmm", "property": "electric field gradients and quadrupole couplings", "method": {"name": "r²SCAN", "program": "dft", "known_error": "In our tests on 74 crystals, none a known magnet or with a U, 83 quadrupole couplings lay typically 10% from the measured ones, but small ones can be far off, and in four salts with nearly degenerate d orbitals Fe's Mössbauer splittings were mostly 1.6 to 3 times too large."}, "notes": ["The gradients are for atoms at rest. Vzz is the tensor's principal value of largest size. A coupling is the size of eQVzz/h, for the isotope's tabulated quadrupole moment Q (Stone, IAEA, INDC(NDS)-0833, 2021). A site's number counts its element's sites in the structure's order.", "The remaining notes are on the crystal's structure and ground state.", "r²SCAN puts the magnetic metals Cr, Fe and Co too low in energy beside many of their compounds, so one that has been made can seem unstable, most of all where that element is among its competing phases.", "r²SCAN can give a metal moments that are too large, or that the real one lacks, and can choose the wrong order."], "caution": "Some of these results are doubtful; see the notes after them.", "structure": {"cell": {"a": 4.279, "c": 13.492}, "sites": [["Ti", "4e", 0, 0, 0.2482], ["Ti", "8g", 0, 0.5, 0.1106], ["Fe", "2a", 0, 0, 0], ["Ru", "2b", 0, 0, 0.5]], "relaxed_in": "r²SCAN", "starting_structure": "a calculated one from the Alexandria database"}, "values": {"sites": {"Ti1": {"Vzz_1e21_V_per_m2": 1.09, "asymmetry": 0.07, "Vzz_axis": "along c", "isotope": "49Ti", "quadrupole_coupling_size_MHz": 6.52, "highest_NQR_line_MHz": 1.4}, "Ti2": {"Vzz_1e21_V_per_m2": 0.46, "asymmetry": 0.72, "isotope": "49Ti", "quadrupole_coupling_size_MHz": 2.73, "highest_NQR_line_MHz": 0.553}, "Fe": {"Vzz_1e21_V_per_m2": -0.41, "asymmetry": 0.52}, "Ru": {"Vzz_1e21_V_per_m2": -1.21, "asymmetry": 0.16, "isotope": "101Ru", "quadrupole_coupling_size_MHz": 13.5, "highest_NQR_line_MHz": 4.02}}}, "ground_state": {"method": "r²SCAN", "program": "dft", "energy_above_hull_meV_per_atom": 63, "magnetic_order": "antiferromagnetic"}, "notes_on_the_results": {"notes": ["At Fe and Ru, a coarser mesh of k-points may change the gradient by up to a quarter, or by 0.04 × 10²¹ V/m² where it is small.", "The gradients are those of the magnetic state, whose order, uneven filling of the orbitals or slight distortion can give a site a gradient or an asymmetry that the structure's symmetry forbids. Where it makes a site's atoms differ, the largest is given. Vzz runs from −0.38 to +0.46 at Ti2. An NQR line leaves out the hyperfine field of that order, which would split it."]}, "run_times": {"this_property": ["r²SCAN single point with electric field gradients, 2 runs (16 atoms, spin-polarised): 53 s (400 k-points) and 2.2 min (972 k-points) on 16 vCPUs (AMD EPYC)."]}}